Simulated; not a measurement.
{"subject": "Diffusion of one Pt adatom on bare θ-TaN(0001), ending in Ta", "series": ["Adatoms on bare θ-TaN(0001), ending in Ta, in which the adatom changes", "Pt adatoms on bare faces of compounds and semiconductors, in which the substrate changes"], "substrate": "The cell has Ta₄₈N₃₆ and one adatom, in 10.15 × 10.15 Å at 120°, and is 24.1 Å high. The slab was cut from the bulk crystal, with 7 atomic layers, and Ta outermost on both sides. The lowest 3 are held at the bulk's places. Its lattice constants are r²SCAN+rVV10's. θ-TaN has the structure of WC, and isn't the usual hexagonal phase, ε. Barrier films are mostly cubic or amorphous. The clean slab was relaxed in each semilocal method, also from one random shake, which found nothing lower by over 0.02 eV.", "method": {"rev-vdW-DF2": "Plane-wave PAW in the DFT code, with a cutoff of 510 eV (the middle of a smooth one), 3 × 3 k-points centred on Γ, Gaussian smearing of 0.15 eV extrapolated to zero, and a dipole correction. Sites and saddles were run without spin, unless a test of each found a lower magnetic state. Each site and saddle is converged to 0.03 eV/Å on DFT's own forces, and each saddle's DFT curvature along its path is negative or nearly zero, unless a doubt says otherwise. Forces had an SCF tolerance of 1e-6 eV an atom, which is looser than the default. Each energy had the default, and the program's search for lower electronic states. In a magnetic slab that search keeps the order of the slab's moments.", "r²SCAN+rVV10": "Converged in the same way in the same cell, with a cutoff of 570 eV. Its points began at rev-vdW-DF2's, and it had no search of its own for other sites or paths.", "RPBE": "Converged in the same way in the same cell, with a cutoff of 510 eV. Its points began at rev-vdW-DF2's, and it had no search of its own for other sites or paths.", "search": "The learned potential PET-MAD-S v1.6.0 and then PET-OMat-S v1.0.0, corrected to this case's 14 rev-vdW-DF2 points, proposed the structures. From 6 unlike places it found 2 sites and traced 2 paths between sites. Exchange with the surface's atoms isn't covered. Every energy here is DFT's, but which sites a saddle joins, and the stability of each point in other directions, rest on that corrected potential.", "left_out": "The energies have no zero-point or thermal part, and no spin–orbit coupling. The cell is neutral, and the surface has no defects but those named."}, "known_errors": ["Against 87 measured barriers on flat faces, mostly of metals, r²SCAN+rVV10's median error is 26% (0.08 eV), more often too high than too low, which misses our mark of 20%. Between cases that share an adatom or a substrate and differ by over 0.1 eV, it has the right order in 169 of 186 pairs, with a mean error of 47% of the mean difference. The measurements have errors too, and those of different laboratories sometimes differ severalfold. Only 9 of them aren't on metals (Ge(001), Si(001), TiO2(110), graphene), and there the median error is 31% (0.09 eV), or 26% in PBEsol.", "Against 26 measured adsorption energies of metal atoms, nearly all on metals, r²SCAN+rVV10's median error is 26% (0.53 eV; always guessing the measured median gives 15%), and it binds too strongly in 21. That misses our mark of 10%.", "A harder search from other starts, begun on another potential, was made for 19 random cases of this sort (4 slower ones, on the less symmetric faces above all, had not ended, and may do worse). It changed 1 of 18 barriers by over 0.03 eV (+0.12 eV), and 3 more had a value in only one of the searches. Rearranged structures are only met by chance, and it met one over 0.1 eV below the usual search's lowest in 4 of those cases. In one its lowest site was 0.1 eV (3%) lower.", "Thicker or wider slabs of this sort weren't tried with an adatom."], "meanings": "An adsorption energy is from the clean slab and the free atom, and is negative where the atom binds. A barrier for hopping is the highest saddle on the lowest route that was found from the adatom's lowest site to a copy of it, less that site's energy. A structure counts as rearranged, and not as a site, if an atom of the slab has left its place, or if the adatom lies over 2 Å below where it would touch the slab from above (by covalent radii).", "doubts": ["Some of these results are doubtful; see the notes after them."], "energies_eV": {"barrier for hopping, in the easiest direction": {"rev-vdW-DF2": 0.552, "r²SCAN+rVV10": 0.545, "RPBE": 0.5}, "adsorption energy": {"rev-vdW-DF2": -7.364, "r²SCAN+rVV10": -7.507, "RPBE": -6.492}}, "agreement_between_methods": ["The barrier for hopping spans 0.052 eV among these 3 methods, or 10% of their mean size.", "The adsorption energy spans 1.015 eV among these 3 methods, or 14% of their mean size.", "They agree on the sign of each energy that more than one of them gives."], "rates_per_second": {"about": "At 25, 100, 250 and 400 °C, for crossing one copy of that saddle from the site that its barrier counts from, by transition-state theory with no tunnelling or recrossing. Every method takes rev-vdW-DF2's prefactors, which treat the adatom alone, on a held slab, as a quantum harmonic oscillator. The prefactors haven't been checked against measurements, and an error of 0.1 eV in a barrier changes a rate 49-fold at 25 °C and 5.6-fold at 400 °C.", "hopping, in the easiest direction": {"prefactor": "2.1e12, 2.1e12, 2.1e12, 2.1e12 (from vibrations of 2.3, 2.3 and 4.6 THz at the site, and 2.7 and 4.5 THz across the saddle)", "rev-vdW-DF2": "9.6e2, 7.2e4, 9.9e6, 1.5e8", "r²SCAN+rVV10": "1.3e3, 9.0e4, 1.2e7, 1.7e8", "RPBE": "7.3e3, 3.6e5, 3.1e7, 3.7e8", "fastest_over_slowest": "7.6, 5, 3.2, 2.5"}}, "routes_in_rev-vdW-DF2": {"barrier for hopping, in the easiest direction": "Routes of this height span the whole plane. On the corrected potential one of them has 2 moves, of 1.7 and 1.7 Å, and advances by (2.5, -1.5) Å."}, "sites_and_saddles_in_rev-vdW-DF2": {"lowest site": {"nearest_neighbours_A": "3 Ta at 2.58", "height_over_the_clean_slab's_outermost_atom_A": 1.93, "most_displaced_atom_of_the_slab": "Ta, by 0.05 Å", "adatom's_Bader_charge_e": -0.91, "adatom's_Hirshfeld_moment_muB": 0.0, "change_in_the_work_function_eV": -0.36, "atoms_around_the_adatom_A": "Pt 0.00 0.00 0.00; Ta 1.73 0.00 -1.91; Ta -0.87 -1.50 -1.91; Ta -0.87 1.50 -1.91; N 0.00 0.00 -3.37; Ta 1.69 -2.94 -1.93; Ta 1.70 2.94 -1.93; Ta -3.39 0.00 -1.93"}, "saddle of the hop": {"energy_over_the_lowest_site_eV": 0.552, "nearest_neighbours_A": "2 Ta at 2.51, 1 Ta at 2.95", "height_over_the_clean_slab's_outermost_atom_A": 1.97, "most_displaced_atom_of_the_slab": "Ta, by 0.08 Å", "adatom's_Bader_charge_e": -0.95, "adatom's_Hirshfeld_moment_muB": 0.0, "change_in_the_work_function_eV": -0.33, "adatom's_rough_share_of_the_motion_along_the_path": 0.95, "atoms_around_the_adatom_A": "Pt 0.00 0.00 0.00; Ta -1.46 0.56 -1.97; Ta 1.22 -0.98 -1.97; Ta 1.12 1.95 -1.90; Ta -1.40 -2.42 -1.94; N -0.55 -0.96 -3.42; N -0.56 1.98 -3.44; N 2.00 0.50 -3.44"}, "other site 1": {"energy_over_the_lowest_site_eV": 0.465, "nearest_neighbours_A": "3 Ta at 2.59", "height_over_the_clean_slab's_outermost_atom_A": 1.97, "most_displaced_atom_of_the_slab": "Ta, by 0.06 Å", "adatom's_Bader_charge_e": -1.0, "adatom's_Hirshfeld_moment_muB": 0.0, "change_in_the_work_function_eV": -0.3, "atoms_around_the_adatom_A": "Pt 0.00 0.00 0.00; Ta 0.86 -1.50 -1.93; Ta 0.86 1.50 -1.93; Ta -1.73 0.00 -1.93; N 1.70 0.00 -3.43; N -0.85 -1.47 -3.43; N -0.85 1.47 -3.43; Ta 3.40 0.00 -1.97; Ta -1.70 -2.95 -1.97; Ta -1.70 2.95 -1.97"}}, "clean_surface": {"work_function_eV": {"rev-vdW-DF2": 5.22, "r²SCAN+rVV10": 5.22, "RPBE": 4.92}, "top_layer's_d_band_centre_from_the_Fermi_level_eV": {"rev-vdW-DF2": {"Ta": 1.27}}, "largest_Hirshfeld_moment_of_an_atom_muB": {"rev-vdW-DF2": 0.0, "r²SCAN+rVV10": 0.32, "RPBE": 0.0}}, "free_atom": {"moment_muB": {"rev-vdW-DF2": 2.0, "r²SCAN+rVV10": 2.0, "RPBE": 2.0}, "has_fractional_occupations_in": ["rev-vdW-DF2"]}, "notes_on_the_results": {"doubts": ["For the clean slab, the program warned in r²SCAN+rVV10 that a lower magnetic order may exist.", "For the saddle of the hop and clean slab, the program warned in r²SCAN+rVV10 that it couldn't confirm the electronic state as the lowest.", "The clean slab is magnetic in r²SCAN+rVV10 (up to 0.32 μB on an atom), but not in rev-vdW-DF2 and RPBE. That magnetism may be an error of the functional, which its values then carry."]}, "run_times": ["r²SCAN+rVV10 relaxation of a clean slab (84 atoms): 3,736 s on 16 vCPUs (AMD EPYC).", "rev-vdW-DF2 relaxation of a clean slab, 2 runs (84 atoms): 76 to 416 s each on 16 vCPUs (AMD EPYC).", "search for sites and paths on the learned potential PET-MAD-S v1.6.0 (85 atoms): 76 s on 8 vCPUs (Intel Xeon).", "rev-vdW-DF2 single points that steer the search in the DFT code, 2 runs (85 atoms): 235 to 444 s each on 16 vCPUs (Intel Xeon, Intel Xeon 6975P-C).", "search for sites and paths on the learned potential PET-OMat-S v1.0.0, corrected to the DFT points so far, 2 runs (85 atoms): 73 to 132 s each on 8 vCPUs (AMD EPYC, Intel Xeon).", "rev-vdW-DF2 points that settle a minimum, and its search for lower states, in the DFT code, 2 runs (85 atoms): 583 to 663 s each on 16 vCPUs (AMD EPYC).", "rev-vdW-DF2 points that settle a saddle, and its search for lower states, in the DFT code (85 atoms): 648 s on 16 vCPUs (AMD EPYC).", "rev-vdW-DF2 single point of a clean slab, with the search for lower states, in the DFT code (84 atoms): 363 s on 16 vCPUs (AMD EPYC).", "rev-vdW-DF2 states of a free atom in the DFT code (1 atoms): 52 s on 8 vCPUs (AMD EPYC).", "rev-vdW-DF2 single points for the adatom's vibrations in the DFT code, 2 runs (85 atoms): 315 to 341 s each on 16 vCPUs (AMD EPYC).", "r²SCAN+rVV10 single point of a clean slab, with the search for lower states, in the DFT code (84 atoms): 6,896 s on 16 vCPUs (Intel Xeon).", "r²SCAN+rVV10 states of a free atom in the DFT code (1 atoms): 323 s on 8 vCPUs (AMD EPYC).", "r²SCAN+rVV10 points that settle a minimum, and its search for lower states, in the DFT code (85 atoms): 2,971 s on 16 vCPUs (AMD EPYC).", "r²SCAN+rVV10 points that settle a saddle, and its search for lower states, in the DFT code (85 atoms): 7,668 s on 16 vCPUs (Intel Xeon).", "RPBE relaxation of a clean slab, 2 runs (84 atoms): 134 to 441 s each on 16 vCPUs (AMD EPYC).", "RPBE single point of a clean slab, with the search for lower states, in the DFT code (84 atoms): 514 s on 16 vCPUs (AMD EPYC).", "RPBE states of a free atom in the DFT code (1 atoms): 31 s on 8 vCPUs (AMD EPYC).", "RPBE points that settle a minimum, and its search for lower states, in the DFT code (85 atoms): 760 s on 16 vCPUs (Intel Xeon).", "RPBE points that settle a saddle, and its search for lower states, in the DFT code (85 atoms): 682 s on 16 vCPUs (AMD EPYC)."]}